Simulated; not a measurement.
{"material": "amorphous SiO₂/largely crystalline HfO₂ with an oxide layer of 75% Sn and 25% Na", "family": "dipole layers between amorphous silica and largely crystalline hafnia", "design": {"dopant": "Na", "codopant": "Sn", "share": 75}, "added_cations_1e14_per_cm2": {"Na": 1.81, "Sn": 5.44}, "method": "Learned potentials made this structure. NEP89 quenched the two films, and PET-MAD relaxed them, and then, with every mass set to 25 u, melted the middle of the stack at 5000 K, held it at 3200 K for 4.5 ps, cooled it to 1400 K in 9 ps and then to 100 K, and relaxed it. r²SCAN at 500 eV (PAW, Γ point, dipole correction) then relaxed it for up to 12 steps, towards 0.12 eV/Å. Atoms tagged 0 stayed where the potentials put them, and those tagged 2 moved as one body. The undoped stacks' and crystalline oxides' values were calculated beforehand in the DFT code, with the same PAW files. A threshold shift is the vacuum step of a blank, which is the same stack with a layer of HfO₂, less this stack's.", "check_against_measurements": "This method missed its check: for six elements, differences between mean shifts were 0.32 V off, where 0.25 was allowed and predicting no change gives 0.44. That supports a large change's direction, and not its size. The other quantities are unchecked. No measured shift was compared for Na. No measured shift was compared for Sn.", "limits": "There is no silicon channel, gate metal or fixed charge, and the layer was put at the interface by hand. The potentials have no explicit long-range electrostatics. PET-MAD's energies favour large dipoles more than r²SCAN's do, so it probably exaggerates differences between layers. The slab's free faces can set its gap. The melt's height is fixed by an assumed volume for each oxide, which the added thickness mostly repeats.", "note": "This is one small glass. Its step scatters from glass to glass by 0.6 to 1.2 V, depending on the layer, so only the mean of many is a prediction. A state's shares are as the DFT code divides it among the atoms, and another division would give other shares.", "zero_of_the_shifts": "The blank only adds HfO₂ to HfO₂, which should shift nothing, yet its vacuum step lies 0.26 ± 0.05 V from that of the stack with no layer, for an unknown cause. So the zero of these shifts is unsure by about that much, and those from the blank were mostly more negative than the measured ones.", "threshold_shift_of_all_cells_V": {"mean": -0.454, "standard_error": 0.077, "cells": 123, "mean_from_the_stack_with_no_layer": -0.196}, "r2SCAN": {"vacuum_step_hafnia_less_silica_eV": 0.643, "slab_gap_eV": 1.902, "highest_filled_state_shares": {"O": 0.95, "Si": 0.0, "Hf": 0.05, "Na": 0.0, "Sn": 0.0}, "lowest_empty_state_shares": {"O": 0.55, "Si": 0.07, "Hf": 0.0, "Na": 0.0, "Sn": 0.37}, "threshold_shift_V": -2.066, "largest_force_left_eV_per_angstrom": 0.078, "dopants": {"Na": {"effective_coordination_number": 4.49, "oxygen_bond_angstrom": 2.423, "share_of_its_oxygens_on_Si": 0.8, "share_of_its_oxygens_on_Hf": 0.1}, "Sn": {"effective_coordination_number": 4.65, "oxygen_bond_angstrom": 1.997, "share_of_its_oxygens_on_Si": 0.48, "share_of_its_oxygens_on_Hf": 0.44}}, "Si_O_Si_bridges": 42, "oxygens_on_one_Si": 12, "O_O_bonds": 0}, "structure_from_the_learned_potentials": {"cell_angstrom": [10.5, 10.5, 29.0], "elements": "O O Si O O O O O O Si Si O Si Si Si O O O Si O O O Si O O O Si Si O O Si O O O Si O Si O O Si O O O O O Si O Si O Si Si O O Si Si Si O O O O O Si O O O O Si Si O O O O Hf Hf O Hf O O Hf O Hf O O Hf Hf O Hf O Hf O O O O O O Hf O O O O O Hf O Hf O O Hf Hf O O Hf O O O O O O O O O Hf O O O O Hf O O Hf Hf Hf O O Hf O Hf Hf O O O O O Hf O Na Sn Sn Sn Sn O O O O Sn Na O O O Sn O O O O O O", "tags": "100001000111110101000100000111101001000111011101100111001001000100101010111212121111222121222211111122111121212122212122121122121111222222221122111111111111111111111", "positions_angstrom": [[5.058, 4.446, 10.123], [2.27, 1.735, 8.399], [4.449, 5.534, 6.202], [8.019, 7.15, 5.209], [8.524, 3.012, 6.434], [9.552, 6.8, 10.282], [5.318, 6.712, 5.461], [0.569, 9.319, 8.649], [6.514, 10.289, 7.699], [1.86, 1.627, 10.004], [2.717, 7.08, 11.909], [5.903, 8.923, 9.805], [0.476, 4.258, 13.659], [3.354, 9.818, 10.47], [6.81, 8.898, 8.517], [1.816, 4.167, 12.727], [5.598, 1.404, 5.836], [8.34, 9.041, 9.152], [6.651, 0.181, 6.101], [6.735, 7.722, 7.407], [9.37, 0.597, 7.853], [4.678, 10.494, 11.167], [8.494, 4.187, 7.546], [1.124, 5.967, 8.325], [9.398, 8.479, 6.9], [2.342, 7.92, 7.178], [1.857, 1.486, 6.811], [9.909, 3.23, 10.101], [7.033, 0.846, 11.246], [1.712, 6.558, 10.743], [8.077, 1.806, 12.089], [7.057, 4.287, 8.246], [4.445, 3.629, 12.559], [2.818, 5.676, 6.108], [5.484, 4.293, 8.591], [2.751, 2.725, 10.818], [4.62, 2.615, 6.334], [8.17, 0.663, 5.664], [8.886, 5.684, 7.13], [6.215, 9.932, 11.117], [3.24, 8.439, 11.236], [7.494, 2.729, 13.301], [1.88, 10.378, 6.58], [6.55, 5.294, 12.117], [0.294, 1.901, 10.166], [0.448, 6.045, 9.918], [4.791, 5.529, 7.797], [2.918, 3.014, 12.457], [7.031, 8.856, 12.019], [1.972, 9.331, 7.813], [1.638, 6.504, 6.858], [9.242, 0.86, 12.672], [1.441, 8.183, 18.145], [5.055, 4.884, 11.718], [9.27, 1.555, 6.53], [6.573, 7.714, 5.787], [2.035, 7.25, 13.331], [0.367, 1.914, 6.252], [4.869, 4.063, 5.602], [8.669, 9.659, 14.585], [4.868, 2.918, 7.936], [9.285, 6.987, 6.248], [3.149, 9.836, 8.805], [8.615, 2.922, 10.994], [9.59, 3.572, 8.574], [6.321, 9.27, 5.314], [9.825, 10.086, 13.51], [9.541, 9.507, 8.156], [2.1, 0.269, 10.814], [3.066, 2.214, 6.014], [0.388, 4.491, 10.377], [0.346, 6.641, 5.856], [5.063, 4.483, 19.645], [8.446, 4.488, 19.571], [8.542, 8.481, 17.724], [3.14, 0.749, 22.254], [6.562, 0.468, 20.117], [8.39, 9.84, 21.775], [4.885, 9.526, 19.638], [6.639, 7.435, 23.788], [8.597, 2.736, 15.962], [8.878, 3.313, 17.811], [1.257, 5.713, 18.083], [6.448, 1.67, 18.363], [10.14, 5.996, 22.265], [3.136, 4.622, 23.739], [8.393, 3.332, 23.361], [8.175, 4.543, 15.345], [4.891, 8.583, 23.359], [6.738, 8.48, 19.67], [1.391, 7.112, 21.973], [4.888, 1.867, 21.968], [4.89, 7.114, 21.97], [3.138, 9.872, 23.722], [8.405, 5.945, 18.178], [8.393, 9.684, 19.574], [1.357, 0.366, 18.179], [4.01, 6.093, 11.879], [10.08, 3.28, 19.97], [10.069, 8.486, 19.827], [10.138, 7.434, 23.788], [3.14, 5.995, 22.265], [10.328, 1.674, 16.445], [1.254, 4.516, 19.661], [3.15, 5.459, 20.012], [10.174, 0.478, 20.149], [6.639, 5.999, 22.262], [10.273, 1.783, 18.547], [10.144, 2.182, 23.782], [4.877, 0.36, 18.065], [8.39, 8.586, 23.36], [3.091, 7.047, 16.259], [8.395, 4.591, 21.782], [1.394, 1.866, 21.963], [1.385, 9.838, 21.775], [6.803, 3.27, 19.568], [6.642, 9.878, 23.731], [3.161, 0.482, 20.086], [4.895, 9.839, 21.776], [10.145, 4.624, 23.739], [1.418, 9.526, 19.676], [3.14, 2.179, 23.788], [6.669, 5.752, 20.122], [3.154, 8.382, 19.947], [4.886, 4.588, 21.782], [4.889, 3.331, 23.363], [10.142, 5.829, 20.106], [6.64, 4.625, 23.733], [3.16, 7.004, 18.272], [6.586, 7.068, 18.141], [10.164, 7.125, 18.317], [4.819, 8.188, 18.098], [8.388, 7.115, 21.971], [10.142, 0.747, 22.255], [6.64, 2.185, 23.784], [1.39, 8.582, 23.359], [6.64, 0.749, 22.256], [3.142, 7.432, 23.791], [10.139, 9.876, 23.73], [8.391, 1.866, 21.968], [2.977, 1.664, 16.193], [1.67, 2.861, 18.642], [1.393, 3.331, 23.361], [1.39, 4.587, 21.78], [4.928, 1.918, 14.951], [1.525, 6.87, 15.212], [8.671, 7.727, 11.885], [3.096, 1.48, 18.2], [7.912, 4.802, 13.46], [4.994, 5.698, 18.1], [6.806, 2.018, 16.39], [10.107, 8.906, 12.411], [4.55, 2.829, 18.62], [8.422, 7.984, 15.584], [2.74, 4.538, 9.425], [0.724, 10.366, 14.25], [8.37, 0.768, 18.321], [9.772, 4.856, 12.758], [1.359, 1.531, 15.078], [10.292, 7.41, 16.063], [2.758, 1.853, 13.528], [8.27, 6.87, 13.63], [6.741, 7.258, 16.147], [0.882, 5.058, 14.984], [10.496, 2.803, 14.213]]}, "structure_after_r2SCAN": {"cell_angstrom": [10.5, 10.5, 29.0], "elements": "O O Si O O O O O O Si Si O Si Si Si O O O Si O O O Si O O O Si Si O O Si O O O Si O Si O O Si O O O O O Si O Si O Si Si O O Si Si Si O O O O O Si O O O O Si Si O O O O Hf Hf O Hf O O Hf O Hf O O Hf Hf O Hf O Hf O O O O O O Hf O O O O O Hf O Hf O O Hf Hf O O Hf O O O O O O O O O Hf O O O O Hf O O Hf Hf Hf O O Hf O Hf Hf O O O O O Hf O Na Sn Sn Sn Sn O O O O Sn Na O O O Sn O O O O O O", "tags": "100001000111110101000100000111101001000111011101100111001001000100101010111212121111222121222211111122111121212122212122121122121111222222221122111111111111111111111", "positions_angstrom": [[5.129, 4.468, 10.122], [2.27, 1.735, 8.399], [4.449, 5.534, 6.202], [8.019, 7.15, 5.209], [8.524, 3.012, 6.434], [9.534, 6.784, 10.204], [5.318, 6.712, 5.461], [0.569, 9.319, 8.649], [6.514, 10.289, 7.699], [1.914, 1.659, 10.002], [2.743, 7.081, 11.88], [5.896, 8.907, 9.792], [0.615, 4.151, 13.548], [3.357, 9.834, 10.475], [6.81, 8.898, 8.517], [1.942, 4.14, 12.585], [5.598, 1.404, 5.836], [8.338, 9.048, 9.148], [6.651, 0.181, 6.101], [6.735, 7.722, 7.407], [9.37, 0.597, 7.853], [4.694, 10.509, 11.14], [8.494, 4.187, 7.546], [1.124, 5.967, 8.325], [9.398, 8.479, 6.9], [2.342, 7.92, 7.178], [1.857, 1.486, 6.811], [9.944, 3.256, 10.098], [7.057, 0.83, 11.198], [1.725, 6.6, 10.701], [8.12, 1.789, 12.02], [7.057, 4.287, 8.246], [4.566, 3.657, 12.53], [2.818, 5.676, 6.108], [5.484, 4.293, 8.591], [2.908, 2.724, 10.725], [4.62, 2.615, 6.334], [8.17, 0.663, 5.664], [8.886, 5.684, 7.13], [6.22, 9.928, 11.102], [3.26, 8.459, 11.245], [7.567, 2.712, 13.238], [1.88, 10.378, 6.58], [6.635, 5.346, 12.104], [0.36, 1.955, 10.195], [0.45, 6.066, 9.901], [4.791, 5.529, 7.797], [3.068, 3.004, 12.363], [7.028, 8.845, 11.995], [1.972, 9.331, 7.813], [1.638, 6.504, 6.858], [9.305, 0.848, 12.548], [1.718, 8.014, 17.873], [5.147, 4.93, 11.709], [9.27, 1.555, 6.53], [6.573, 7.714, 5.787], [2.057, 7.188, 13.296], [0.367, 1.914, 6.252], [4.869, 4.063, 5.602], [8.899, 9.558, 14.377], [4.868, 2.918, 7.936], [9.285, 6.987, 6.248], [3.149, 9.836, 8.805], [8.616, 2.916, 10.921], [9.59, 3.572, 8.574], [6.321, 9.27, 5.314], [9.993, 10.058, 13.276], [9.541, 9.507, 8.156], [2.114, 0.293, 10.808], [3.066, 2.214, 6.014], [0.426, 4.513, 10.342], [0.346, 6.641, 5.856], [5.328, 4.29, 19.402], [8.71, 4.327, 19.316], [8.86, 8.393, 17.496], [3.411, 0.561, 21.99], [6.819, 0.285, 19.85], [8.66, 9.653, 21.512], [5.15, 9.353, 19.386], [6.909, 7.248, 23.525], [8.822, 2.599, 15.736], [9.143, 3.168, 17.568], [1.511, 5.545, 17.81], [6.704, 1.495, 18.125], [10.41, 5.809, 22.002], [3.406, 4.434, 23.475], [8.664, 3.144, 23.098], [8.378, 4.459, 15.246], [5.162, 8.396, 23.096], [7.009, 8.304, 19.409], [1.662, 6.925, 21.709], [5.159, 1.679, 21.705], [5.161, 6.927, 21.707], [3.408, 9.685, 23.458], [8.665, 5.816, 17.942], [8.661, 9.526, 19.333], [1.615, 0.198, 17.914], [4.048, 6.103, 11.781], [10.347, 3.108, 19.715], [10.342, 8.312, 19.602], [10.409, 7.247, 23.524], [3.41, 5.808, 22.002], [10.525, 1.471, 16.201], [1.519, 4.337, 19.4], [3.412, 5.284, 19.74], [10.449, 0.299, 19.881], [6.91, 5.811, 21.999], [10.53, 1.612, 18.31], [10.414, 1.994, 23.518], [5.136, 0.186, 17.801], [8.66, 8.398, 23.096], [3.422, 6.782, 16.039], [8.665, 4.403, 21.519], [1.664, 1.678, 21.7], [1.656, 9.65, 21.511], [7.066, 3.103, 19.303], [6.913, 9.69, 23.468], [3.427, 0.306, 19.812], [5.166, 9.651, 21.512], [10.415, 4.437, 23.476], [1.679, 9.352, 19.416], [3.41, 1.991, 23.525], [6.926, 5.57, 19.852], [3.414, 8.204, 19.707], [5.156, 4.401, 21.519], [5.16, 3.144, 23.1], [10.414, 5.646, 19.839], [6.911, 4.437, 23.47], [3.435, 6.819, 18.074], [6.814, 6.875, 17.923], [10.424, 6.958, 18.107], [5.069, 8.011, 17.856], [8.659, 6.928, 21.707], [10.412, 0.559, 21.992], [6.91, 1.997, 23.521], [1.661, 8.394, 23.096], [6.91, 0.562, 21.993], [3.413, 7.245, 23.528], [10.41, 9.688, 23.467], [8.662, 1.678, 21.705], [3.198, 1.508, 15.958], [1.936, 2.695, 18.374], [1.663, 3.143, 23.098], [1.661, 4.399, 21.516], [5.145, 1.907, 14.791], [1.751, 6.641, 15.187], [8.691, 7.765, 11.794], [3.356, 1.305, 17.95], [8.043, 4.798, 13.399], [5.258, 5.506, 17.851], [7.051, 1.861, 16.154], [10.176, 8.952, 12.079], [4.806, 2.653, 18.364], [8.674, 7.938, 15.459], [2.805, 4.731, 9.642], [0.935, 10.3, 13.924], [8.63, 0.62, 18.087], [9.896, 4.774, 12.69], [1.56, 1.395, 14.886], [10.503, 7.24, 15.869], [2.92, 1.792, 13.357], [8.453, 6.845, 13.51], [6.994, 7.161, 15.938], [1.089, 4.842, 14.909], [10.667, 2.668, 14.02]]}, "run_times": ["melt and quench of 2 cells with the learned potential PET-MAD, 64 runs (165 atoms): 2,116 to 9,102 s each on 4 vCPUs (AMD EPYC, Intel Xeon).", "r²SCAN relaxation, 128 runs (165 atoms): 138 to 1,027 s each on 16 vCPUs (AMD EPYC, Intel Xeon).", "HSE06 single point, 4 runs (165 atoms): 750 to 912 s each on 16 vCPUs (Intel Xeon)."]}